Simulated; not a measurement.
{"formula": "AcHICl", "space_group": "R3m", "property": "spin–orbit splittings at the band edges", "method": {"name": "r²SCAN with spin–orbit coupling", "program": "dft", "known_error": "In our tests on 11 semiconductors with no atom heavier than tellurium, r²SCAN's split-off energies were typically 5% under the measured ones (in Carrier and Wei, arXiv:cond-mat/0403409), while its gaps are usually too narrow, and its spin splittings have had only one test against measurement (Sakano et al., arXiv:1205.3005)."}, "notes": ["The bands, and so the gap, were made self-consistent with spin–orbit coupling, with no atom moved.", "Coordinates of k are in the reciprocal axes of the conventional cell.", "The remaining notes are on the crystal's structure and ground state.", "The gap of a halide in r²SCAN+rVV10 is typically 25 to 35% too narrow, by our tests.", "With spin–orbit coupling a gap in r²SCAN+rVV10 is usually too narrow, so it needn't be nearer the real one than the gap without."], "values": {"r²SCAN_gap_without_the_coupling_eV": 4.37, "r²SCAN_gap_with_the_coupling_eV": 4.1, "valence_top_at": "near k = (0, 0.11, 0.26)", "conduction_bottom_at": "zone-boundary point k = (0, 0, 1.5)", "valence_spin_splitting_meV": 270, "conduction_spin_splitting_meV": 0, "conduction_spin_splitting_coefficient_α_eV_Å": 0.11}, "structure": {"cell": {"a": 4.313, "c": 21.191}, "sites": [["Ac", "3a", 0, 0, 0], ["H", "3a", 0, 0, 0.3353], ["I", "3a", 0, 0, 0.7746], ["Cl", "3a", 0, 0, 0.5859]], "relaxed_in": "r²SCAN+rVV10", "starting_structure": "a calculated one from the Alexandria database"}, "ground_state": {"method": "r²SCAN+rVV10", "program": "dft", "energy_above_hull_meV_per_atom": 13, "magnetic_order": "none"}, "notes_on_the_results": {"notes": ["Without the coupling, neither edge is a threefold level that lies clear of the other bands, so no split-off energy is given.", "Spins at the valence edge: the next level's spin isn't opposed to the edge's. The edge and the nearest level with an opposed spin lie 274 meV apart. The edge is a valley away from the k-points at which time reversal makes them meet, so it has no linear coefficient.", "Spins at the conduction edge: the band's two branches lie within 1 meV of each other. Near the zone-boundary point k = (0, 0, 1.5) they part by 2αk, with a linear coefficient α of 0.11 eV Å across [0 0 1] and next to nothing along it. The spins circle round the point at right angles to k, in Rashba's pattern. Their component along any one axis makes up at most 50% of their squared length, with each direction of k weighted by its splitting squared. Rashba's pattern makes up 100% of the spins' squared length, with the same weights."]}, "run_times": {"this_property": ["r²SCAN single point, 2 runs (4 atoms): 5 s (108 k-points) and 7 s (392 k-points) on 4 vCPUs (AMD EPYC).", "r²SCAN single point with band energies, 3 runs (4 atoms, 108 k-points): from 6 s (bands at 22 k-points) to 9 s (bands at 48 k-points) on 4 vCPUs (AMD EPYC), summing to 24 s.", "r²SCAN+SOC single point with band energies (4 atoms, 108 k-points, with a search for the band edges over many further k-points): 24 s on 16 vCPUs (AMD EPYC).", "Together these used 8.8 vCPU-minutes."]}}